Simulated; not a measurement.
{"formula": "CdGa4P4S", "space_group": "R3m", "property": "surface energy and band edges", "of": {"face": "(1 0 -1 4)", "terminations": ["half a plane of Ga, with S at 0.11 Å beneath it as cut", "half a plane of Ga, with GaP at 0.62 Å beneath it as cut"]}, "method": {"name": "r²SCAN on a slab, with HSE06 for the band edges that are marked so", "program": "dft", "known_error": "We haven't tested such a face's values against measurement."}, "notes": ["The cut leaves half of one plane on each side, and a face that ends in a whole plane can have very different values.", "The cut breaks 9.2 Ga–P (2.36 to 2.37 Å) and 3.1 Cd–S (2.54 Å) bonds per nm², for the two new faces together.", "The slab's two sides differ, so its energy and stress are their means, and any pair of numbers is in the order of the terminations.", "The slab is bare and stoichiometric. A learned potential (PET-OMat) chose its cut and starting positions, from which r²SCAN relaxed it, with its middle held. A reconstruction may have been missed.", "The remaining notes are on the crystal's structure and ground state.", "The gap in r²SCAN is typically 20 to 30% too narrow, by our tests."], "caution": "Some of these results are doubtful; see the notes after them.", "structure": {"cell": {"a": 3.885, "c": 48.454}, "sites": [["Cd", "3a", 0, 0, 0], ["Ga", "3a", 0, 0, 0.1969], ["Ga", "3a", 0, 0, 0.4007], ["Ga", "3a", 0, 0, 0.5947], ["Ga", "3a", 0, 0, 0.7988], ["P", "3a", 0, 0, 0.0516], ["P", "3a", 0, 0, 0.2459], ["P", "3a", 0, 0, 0.4497], ["P", "3a", 0, 0, 0.8478], ["S", "3a", 0, 0, 0.6421]], "relaxed_in": "r²SCAN", "starting_structure": "a calculated one, made by putting other elements into a structure from the Materials Project or the Crystallography Open Database and relaxing it with the learned potential PET-OMat", "slab": {"atoms": 120, "thickness_A": 19.5, "surface_cell": {"a": 7.77, "b": 16.76, "gamma": 90.0}}}, "values": {"mean_surface_energy_J_per_m2": 1.03, "ionisation_energy_eV": null, "electron_affinity_eV": null, "mean_tensile_surface_stress_averaged_over_directions_N_per_m": 0.9, "outer_atoms_move_out_from_slab_middle_A": [{"Ga": -1.06}, {"Ga": -1.01}]}, "ground_state": {"method": "r²SCAN", "program": "dft", "energy_above_hull_meV_per_atom": 21, "magnetic_order": "none"}, "notes_on_the_results": {"notes": ["Once relaxed, the slab seems to have an electric field inside, which tilts its levels from one face to the other. So its levels are unreliable, and aren't given as values.", "Relaxing forms new P–P bonds of 2.26 Å.", "It moves Cd atoms by up to 2.6 Å, so the values are of a face that has rearranged, and may no longer end as it was cut."]}, "run_times": {"this_property": ["The learned potential PET-OMat, first guess at the structure, which DFT may not use (10 atoms): 8 s on 4 vCPUs (AMD EPYC).", "The learned potential PET-OMat, screening and relaxations of candidate slabs, 5 runs (at most 128 atoms): from 33 s (1 face) to 3.9 min (14 faces) on 16 vCPUs, summing to 8.2 min.", "r²SCAN relaxation in a fixed cell (60 atoms, 3 k-points, cell with vacuum, 4 steps): 63 s on 4 vCPUs (AMD EPYC 9R45).", "r²SCAN relaxation in a fixed cell, 5 runs (cell with vacuum): from 52 s (60 atoms, 5 k-points, 4 steps) to 2.3 min (120 atoms, 3 k-points, 7 steps) on 16 vCPUs (AMD EPYC), summing to 7.2 min.", "r²SCAN single point, 7 runs: from 10 s (10 atoms, 78 k-points) to 1.8 min (60 atoms, 6 k-points, cell with vacuum) on 4 vCPUs, summing to 4.7 min.", "r²SCAN single point, 25 runs: from 23 s (60 atoms, 4 k-points, cell with vacuum) to 11 min (120 atoms, 28 k-points, cell with vacuum) on 16 vCPUs (AMD EPYC), summing to 80 min.", "r²SCAN single point with band energies, 3 runs (6 k-points, cell with vacuum): from 2.9 min (90 atoms, bands at 15 k-points) to 7.2 min (120 atoms, bands at 17 k-points) on 16 vCPUs (AMD EPYC), summing to 13 min.", "r²SCAN single point with band energies (10 atoms, 49 k-points, bands at 1 k-point): 7 s on 4 vCPUs (AMD EPYC).", "HSE06 single point with band energies (10 atoms, 49 k-points, bands at 1 k-point): 28 s on 16 vCPUs (AMD EPYC).", "HSE06 single point, 3 runs (cell with vacuum): from 14 min (60 atoms, 2 k-points) to 44 min (80 atoms, 2 k-points) on 16 vCPUs (AMD EPYC), summing to 1.7 h.", "Together these used 56 vCPU-hours.", "These runs were for 9 cuts of its faces together."]}}